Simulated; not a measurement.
{"property": "migration barrier of a dopant or an impurity", "host": "NiSi2", "host_structure": "fluorite-type", "guest": "O", "defect": "interstitial O", "definition": "The highest point of the lowest path that was found on which the guest can travel without end in at least one direction, counted from the defect's lowest form (a form is a relaxed local minimum). As for diffusion in equilibrium, the path needn't pass through that form, though a guest that starts there has to get out of it first. The guest may take a host atom's site while that atom stays beside it (within 3.3 Å for the lowest form, unless the path has a lower one, and about 4.7 Å on the way). It leaves out the energy to form the defect, and any trapping at others.", "method": "Plane-wave PAW DFT in our DFT code, on the host's r²SCAN lattice, with the supercell fixed and all atoms free. Forms were relaxed from many starts and joined by climbing-image elastic bands, in r²SCAN at 420 eV, in 96 sites with 2×2×2 k-points. In all it took 21 relaxations and 14 bands in r²SCAN. r²SCAN's barrier is from single points on the deciding structures, at 520 eV with 4×4×4 k-points. It has no spin polarisation. There is no zero-point, thermal, spin–orbit or added dispersion term.", "known_errors": "r²SCAN missed 13 measured barriers of H, C, N and O in elemental metals by 0.18 eV on average (at worst 0.60 too high). No compound was checked. The search can miss a lower form or path. A second one, with other random starts and twice the effort, moved 3 of 97 barriers by over 0.1 eV. VASP, on the same structures, came within 0.02 eV of 18 r²SCAN barriers of closed-shell defects in hosts with a gap, on average, and 0.11 at worst.", "migration_barrier_eV": {"r2SCAN": 0.96}, "r2SCAN_barrier_is_for_travel": "in all three dimensions", "directions": {"about": "These are r²SCAN's as relaxed, and those by extent count from form A. Directions and planes are in the conventional cell, and stand for their equivalents, which together may span more dimensions than one path does. All but the lowest had a lighter search, and so are upper bounds.", "r2SCAN_barriers_by_extent_of_travel_eV": {"in all three dimensions": 1.0}}, "path": {"about": "Structures and energies here are r²SCAN's as relaxed, before the final single points, and energies count from form A. A letter stands for all of a form's copies by symmetry, and a hop may be taken either way. Up to five of the lowest forms are listed, with those on the path. Other atoms than those named may lie well off their sites.", "forms": {"A": {"r2SCAN_energy_eV": 0.0, "is": "O between the sites. Nearest to the guest are 2 Si at 1.67 Å and 1 Ni at 1.90 Å."}, "B": {"r2SCAN_energy_eV": 3.44, "is": "O between the sites, with a displaced Si atom 3.1 Å from it. Nearest to the guest are 1 Si at 1.63 Å and 2 Ni at 2.06 Å."}}, "hops": [{"hop": 1, "between": ["A", "A"], "largest_moves": "O by 1.6 Å", "r2SCAN_energies_along_it_eV": [0.0, 0.33, 1.0, 0.53, 0.11, 0.0], "is_the_highest": true}, {"hop": 2, "between": ["A", "A"], "largest_moves": "Si by 0.8 Å, Si by 0.8 Å and O by 0.7 Å", "r2SCAN_energies_along_it_eV": [0.0, 0.3, 0.55, 0.3, 0.0]}], "a_sequence_of_hops_that_repeats": [1, 2], "at_the_highest_saddle": "Nearest to the guest are 1 Si at 1.69 Å, 1 Ni at 1.97 Å and 2 Si at 1.97 Å."}, "r2SCAN_as_relaxed_by_sites_in_the_supercell_eV": {"96": 0.99}, "structures": {"about": "The cells are the host's r²SCAN ones. The atoms are those within 4.5 Å of the guest, in Å from it, as r²SCAN relaxed them. The saddle needn't lie beside the lowest form.", "space_group": "Fm-3m (225)", "conventional_cell_ang": [[5.386, 0.0, 0.0], [0.0, 5.386, 0.0], [0.0, 0.0, 5.386]], "supercell_ang": [[0.0, 0.0, 10.772], [10.772, 0.0, 0.0], [0.0, 10.772, 0.0]], "lowest_form": ["O 0.00 0.00 0.00", "Si 0.52 0.52 -1.49", "Si 0.52 0.52 1.49", "Ni -1.34 -1.34 0.00", "Ni 1.84 1.84 0.00", "Si -2.52 0.17 1.37", "Si -2.52 0.17 -1.37", "Si 0.18 -2.52 1.37", "Si 0.17 -2.52 -1.37", "Ni -1.09 1.56 2.66", "Ni -1.09 1.56 -2.66", "Ni 1.57 -1.10 2.66", "Ni 1.57 -1.10 -2.66", "Si 0.29 3.00 1.34", "Si 0.29 3.00 -1.34", "Si 3.00 0.29 1.34", "Si 3.00 0.29 -1.34", "Si -2.52 -2.52 1.44", "Si -2.52 -2.52 -1.44", "Si -2.44 2.93 1.34", "Si -2.44 2.93 -1.34", "Si 2.94 -2.44 1.34", "Si 2.94 -2.44 -1.34", "Si 0.23 0.23 4.06", "Si 0.23 0.23 -4.06", "Ni -3.80 1.59 0.00", "Ni 1.60 -3.80 0.00", "Ni -1.09 4.30 0.00", "Ni 4.31 -1.09 0.00"], "highest_saddle": ["O 0.00 0.00 0.00", "Si 1.19 0.18 1.19", "Ni -0.59 -1.78 -0.59", "Si 0.88 -0.12 -1.76", "Si -1.76 -0.12 0.88", "Si -1.88 -0.27 -1.88", "Ni 2.40 1.28 -0.42", "Ni -0.42 1.28 2.40", "Si 0.96 2.63 0.96", "Si 0.87 -2.90 0.87", "Si 0.93 2.52 -1.77", "Si -1.77 2.52 0.93", "Ni -0.47 1.16 -3.10", "Ni -3.10 1.16 -0.47", "Ni 2.21 -1.51 2.21", "Si -1.81 -2.88 0.95", "Si 0.95 -2.88 -1.81", "Si -1.78 2.55 -1.78", "Si 3.67 -0.16 0.90", "Si 0.90 -0.16 3.67", "Ni -0.42 3.88 -0.42", "Si -1.89 -2.94 -1.89", "Si 3.63 -0.14 -1.77", "Si -1.77 -0.14 3.63", "Ni 2.28 -1.48 -3.12", "Ni -3.12 -1.48 2.28"]}, "warnings_in_any_run_including_those_set_aside": {"cutoff_below_recommended": "The cutoff of 420 eV is below the recommended 500 eV."}, "run_times": ["a stretch of the search, which is many r²SCAN relaxations and elastic bands, in our DFT code, 2 runs (97 atoms): 699 to 4,812 s each on 16 vCPUs (AMD EPYC).", "r²SCAN single point, at the higher cutoff and on the finer mesh, in our DFT code, 2 runs (97 atoms): 204 to 240 s each on 16 vCPUs (AMD EPYC)."]}